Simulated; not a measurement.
{"formula": "YPd4Sn", "space_group": "Pbam", "property": "Mössbauer parameters", "of": {"nucleus": "119Sn"}, "method": {"name": "r²SCAN", "program": "dft", "known_error": "In our tests its isomer shifts missed 27 measured ones by 0.12 mm/s on average, and its splittings were typically a quarter off, and too large for tin(II)."}, "notes": ["The parameters are for atoms at rest. Velocities are for the γ ray of 23.87 keV. The splitting has the sign of eQVzz, for the excited level's tabulated quadrupole moment Q of −132 mb (Stone, IAEA, INDC(NDS)-0833, 2021).", "The isomer shift is against CaSnO₃ or SnO₂, from the density at the nucleus by a straight line that is fitted to the measured shifts of 27 sites. How well it ranks similar crystals hasn't been tested.", "Spin–orbit coupling is left out, which can move the gradients at and beside Sn. In our tests it moved some heavy elements' by next to nothing, and Bi's in Bi₂Se₃ by over half."], "structure": {"cell": {"a": 5.425, "b": 8.924, "c": 4.572}, "sites": [["Y", "2a", 0, 0, 0], ["Pd", "4g", 0.0376, 0.3344, 0], ["Pd", "4h", 0.1615, 0.7887, 0.5], ["Sn", "2d", 0, 0.5, 0.5]], "relaxed_in": "r²SCAN", "starting_structure": "a calculated one from the Alexandria database"}, "values": {"sites": {"Sn": {"isomer_shift_mm_per_s": 1.52, "quadrupole_splitting_mm_per_s": -1.39, "Vzz_1e21_V_per_m2": 15.3, "asymmetry": 0.8, "Vzz_axis": "at 72° to its shortest bond (to Pd)"}}}, "ground_state": {"method": "r²SCAN", "program": "dft", "energy_above_hull_meV_per_atom": 50, "magnetic_order": "none"}, "notes_on_the_results": {"notes": ["By Löwdin's projections, Sn's valence shell holds 1.32 s and 2.88 p electrons, of which the p orbital along the axis of Vzz holds 0.88 electrons, and the two across it 1.00 each on average. These counts move charge from anions to cations, so they compare only between sites with like neighbours, and to about 0.03 electron. In our tests an imbalance of under 0.2 electron followed the gradient poorly. In a few test crystals an s electron was worth about +3.6 mm/s of shift, and a p electron −0.4."]}, "run_times": {"this_property": ["r²SCAN single point with electric field gradients (12 atoms, 800 k-points): 22 s on 16 vCPUs (AMD EPYC).", "r²SCAN single point with electric field gradients (12 atoms, 384 k-points): 43 s on 4 vCPUs (Intel Xeon).", "r²SCAN single point (12 atoms, 384 k-points): 87 s on 4 vCPUs (Intel Xeon).", "Together these used 15 vCPU-minutes."]}}